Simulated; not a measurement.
{"formula": "Cr5B3", "space_group": "I4/mcm", "property": "relaxed structure and ground state", "method": {"name": "B3LYP", "program": "dft", "in_general": "The crystal is relaxed with density functional theory in a plane-wave PAW code, using B3LYP, a hybrid functional that was fitted to molecules, with a fifth of exact exchange, with spin. DFT starts from a learned potential's guess (PET-MAD or PET-OMat) where that lies near the starting structure, and from the starting structure too where the guess goes far. A few collinear magnetic orders are tried wherever a moment survives, and the relaxation keeps the starting symmetry unless such an order lowers it. All this is at 0 K, for perfectly ordered crystals, without zero-point energy, spin–orbit coupling, a Hubbard U or long-range dispersion forces. Here r²SCAN relaxes each crystal first and searches its magnetic orders. B3LYP then relaxes it again on a coarser k-mesh, and its energy is corrected to the usual mesh by the change that r²SCAN shows between the two. In HSE06, where we tested it, that leaves an error of about 2 meV per atom in an insulator, and up to 20 in a metal. Where both functionals give a crystal no moments and a gap of over 0.15 eV, and r²SCAN shows that the coarser mesh displaces its structure, that is corrected in the same way."}, "notes": ["B3LYP began from r²SCAN's result, and ran on a coarser k-mesh. Its energy is corrected to the usual mesh by the change that r²SCAN shows between the two, which in a metal leaves it uncertain by 5 to 20 meV per atom."], "caution": "Some of these results are doubtful; see the notes after them.", "structure": {"cell": {"a": 5.494, "c": 10.099}, "sites": [["Cr", "4c", 0, 0, 0], ["Cr", "16l", 0.175, 0.675, 0.1433], ["B", "4a", 0, 0, 0.25], ["B", "8h", 0.386, 0.886, 0]], "relaxed_in": "B3LYP", "starting_structure": "a calculated one from the Materials Project", "before_relaxation": {"space_group": "I4/mcm", "cell": {"a": 5.41, "c": 9.864}, "sites": [["Cr", "4c", 0, 0, 0], ["Cr", "16l", 0.1711, 0.6711, 0.146], ["B", "4a", 0, 0, 0.25], ["B", "8h", 0.3819, 0.8819, 0]]}}, "values": {"volume_Å3_per_atom": 9.52, "density_g_per_cm3": 6.37, "formation_energy_eV_per_atom": 0.106, "band_gap_eV": 0.0, "magnetic_order": "ferrimagnetic", "net_spin_moment_μB_per_formula_unit": 2.99, "largest_atomic_spin_moment_μB": 1.61}, "notes_on_the_results": {"notes": ["Relaxed Cr₅B₃: space group I4/mcm, 16 atoms in the primitive cell, 9.52 Å³ per atom, 6.37 g/cm³", "Neighbours: Cr1 has 6 B (4 at 2.21 and 2 at 2.52 Å) and 8 Cr at 2.49 Å [CrB₆ octahedron, uneven bonds]. Cr2 has 5 B (2 at 2.17, 1 at 2.19 and 2 at 2.30 Å) and 11 Cr at 2.45 to 2.89 Å. B1 has 10 Cr (8 at 2.30 and 2 at 2.52 Å). B2 has 1 B at 1.77 Å and 8 Cr (4 at 2.17, 2 at 2.19 and 2 at 2.21 Å).", "Formation energy: 0.106 eV per atom, from antiferromagnetic bcc Cr (space group Im-3m) and α-rhombohedral B (space group R-3m).", "Magnetism: ferrimagnetic, with a net moment of 2.99 μB per formula unit (μ₀M = 0.457 T). Spins are parallel out to 2.45 Å, and opposed in all of the Cr1–Cr2 pairs at 2.49 Å and in none of the Cr2–Cr2 pairs at 2.72 Å. The moments within atomic spheres, whose radii are about 0.4 of each atom's shortest bond and so grow with it, are Cr1 −1.61, Cr2 1.19, B1 −0.13, B2 −0.08 μB. r²SCAN gives smaller moments or none. These came from a start with parallel high spins in B3LYP, which ended 30 meV per atom below its run from r²SCAN's state, before any atom moved. Opposed spins of that size weren't tried, so they may lie lower.", "The d or f electrons can settle in several states. Started with a U on them, they end 28 meV per atom lower than from the usual start, before B3LYP moves any atom, and that state is given. The U itself isn't in the result. In a magnetic alloy or element, B3LYP has several states of the d orbitals, and one of lower symmetry may lie below this one. In our tests in HSE06 one did in four of eight such metals, by 0.04 to 0.21 eV per atom.", "r²SCAN had relaxed the crystal to 9.02 Å³ per atom.", "Band gap (B3LYP): none, so it is a metal."], "on_the_method": {"caveats": ["The U itself isn't in the result. In a magnetic alloy or element, B3LYP has several states of the d orbitals, and one of lower symmetry may lie below this one. In our tests in HSE06 one did in four of eight such metals, by 0.04 to 0.21 eV per atom."]}}, "run_times": {"this_calculation": ["The learned potential PET-OMat, first guess at the structure, which DFT may not use (16 atoms): 9 s on 4 vCPUs (AMD EPYC).", "r²SCAN single point, 20 runs: from 7 s (16 atoms, 245 k-points, light settings) to 1.7 min (32 atoms, 128 k-points, spin-polarised, light settings) on 4 vCPUs, summing to 9.4 min.", "r²SCAN single point, 7 runs (spin-polarised): from 11 s to 55 s (both of those: 32 atoms, 128 k-points, light settings) on 16 vCPUs, summing to 2.6 min.", "r²SCAN single point (16 atoms, 245 k-points, spin-polarised, light settings): 3 s on one H100 GPU.", "r²SCAN relaxation, 3 runs (16 atoms, 245 k-points, spin-polarised): from 36 s (6 steps) to 62 s (9 steps) on 16 vCPUs (AMD EPYC), summing to 2.6 min.", "r²SCAN relaxation, 3 runs (16 atoms, 245 k-points, spin-polarised): from 27 s (6 steps) to 95 s (8 steps) on 4 vCPUs, summing to 3.2 min.", "r²SCAN single point, 2 runs (16 atoms, 200 k-points, spin-polarised, light settings): 40 to 83 s each on 4 vCPUs (AMD EPYC).", "r²SCAN single point (16 atoms, 200 k-points, spin-polarised, light settings): 39 s on 16 vCPUs (Intel Xeon 6975P-C).", "B3LYP single point, 3 runs (16 atoms, 75 k-points): from 67 s to 12 min (spin-polarised) on 16 vCPUs, summing to 20 min.", "B3LYP relaxation (16 atoms, 75 k-points, spin-polarised, 7 steps): 13 min on 16 vCPUs (AMD EPYC).", "Together these used 11 vCPU-hours and 3 s of an H100."]}}